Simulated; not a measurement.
{"formula": "Co4RhS8", "space_group": "C2/m", "property": "orbital make-up of the electronic states", "method": {"name": "r²SCAN, with Löwdin's projections of the states", "program": "our DFT code", "known_error": "In our tests on 61 crystals, our DFT code and VASP agreed within 0.05 eV on a centre and 1 point on a share nine times in ten, but another choice of orbitals often changes a share by 10 to 60% of itself, and typically moves a centre by 0.1 eV, or by 0.3 for an early metal's d and 0.7 for a metal's p."}, "notes": ["Our DFT code projects the states on free atoms' orbitals, made orthogonal by Löwdin's method, and our own script averages over energy, so counts and shares are approximate.", "A shell's centre is the mean energy of the middle 80% of its filled states, over all its element's atoms, and its marks are the means around their 10% and 90% points. Its count includes its share of the bonds, so a formally empty shell has one too.", "Energies are from the Fermi level, and states are counted down to −12 eV, or −17 for S 3p. A shell may have gaps between its marks, so its centre is a mean and needn't be a level. Weight in a distant band can pull a mark far out, and the centre too.", "Densities of states are of both spins, and are converged to about 5%, except beside narrow peaks and in dips. Those at the Fermi level are averaged over about 0.1 eV, so beside a steep edge they take in its tail.", "The rest of the states lies in shells that aren't named, such as most elements' outer s, or in no orbital, as between the atoms. Most metals' empty p shells aren't projected on, so their neighbours' counts and shares take in part of that weight."], "values": {"filled_shells": {"Co 3d": {"electrons_per_atom": 7.6, "centre_eV": -1.91, "lower_mark_eV": -4.4, "upper_mark_eV": -0.5}, "Rh 4d": {"electrons_per_atom": 7.9, "centre_eV": -3.02, "lower_mark_eV": -5.9, "upper_mark_eV": -0.6}, "S 3p": {"electrons_per_atom": 4.4, "centre_eV": -3.9, "lower_mark_eV": -6.3, "upper_mark_eV": -0.8}}, "states_at_the_fermi_level_per_eV_per_atom": 0.63, "mean_states_per_eV_per_atom_in_ranges_from_the_fermi_level": {"−1.5 to 0 eV": 1.18, "−0.3 to 0 eV": 0.93, "0 to 0.3 eV": 0.27, "0 to 1.5 eV": 0.32}, "shares_at_the_fermi_level_percent": {"S 3p": 48, "Co 3d": 38, "Rh 4d": 11, "the rest": 3}, "states_at_the_fermi_level_per_eV_per_atom_of_its_element": {"Co 3d": 0.78, "Rh 4d": 0.93, "S 3p": 0.48}}, "structure": {"cell": {"a": 10.488, "b": 6.642, "c": 7.713, "beta": 131.79}, "sites": [["Co", "4g", 0, 0.2684, 0], ["Co", "4i", 0.2736, 0, 0.5089], ["Rh", "2c", 0, 0, 0.5], ["S", "4i", 0.0148, 0, 0.8232], ["S", "4i", 0.4619, 0, 0.166], ["S", "8j", 0.2225, 0.2407, 0.6693]], "relaxed_in": "r²SCAN", "starting_structure": "a calculated one from the Alexandria database"}, "ground_state": {"method": "r²SCAN", "program": "our DFT code", "energy_above_hull_meV_per_atom": 70, "magnetic_order": "none"}, "notes_on_the_results": {"notes": ["Within 1.5 eV of the Fermi level the density of states, per eV and atom and averaged over about 0.1 eV, is highest (1.71) at −1.25 eV. It stays above half of that from −1.88 to −0.43 eV, which reaches beyond those 1.5 eV. Within 1.5 eV of the Fermi level it is lowest (0.036) at +0.30 eV."]}, "run_times": {"this_property": ["Our DFT code, r²SCAN single point with density of states (13 atoms, 7×7×7 k-mesh, 13×13×13 k-mesh for the density of states): 58 s on 16 vCPUs (AMD EPYC)."]}}